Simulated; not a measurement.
{"formula": "BaCa2Sb2", "space_group": "P-3m1", "property": "dielectric response", "method": {"name": "r²SCAN perturbation theory for the field, and r²SCAN+rVV10 finite displacements for the vibrations, at 0 K", "program": "dft", "known_error": "In our tests against measurements, in r²SCAN, electronic permittivities of main-group and closed-shell compounds were typically 4% too high (65 crystals), and static ones under 20 were 4% off (85, mostly measured at room temperature)."}, "notes": ["In our tests on crystals that have gaps under 1.5 eV and no Pb or Bi, the electronic permittivity was up to 40% off.", "The indices and the reflectance, at normal incidence, hold well below the gap and above the vibrations, and the polarisability is by Clausius and Mossotti's relation. A single permittivity is a mean over directions, and the single index and the reflectance follow from the mean electronic permittivity. The principal indices are listed lowest first, and the birefringence is their spread.", "Tensors have x along a and y in the plane of a and b, and a Born tensor is that of the atom at its site's listed position, with a row for each direction of the field.", "The listed frequencies are harmonic, at Γ and transverse, with each degenerate set given once. Stability away from Γ wasn't calculated.", "The values leave out spin–orbit coupling.", "The remaining notes are on the crystal's structure and ground state.", "The gap in r²SCAN+rVV10 is typically 20 to 30% too narrow, by our tests."], "structure": {"cell": {"a": 5.167, "c": 8.324}, "sites": [["Ba", "1a", 0, 0, 0], ["Ca", "2d", "1/3", "2/3", 0.3628], ["Sb", "2d", "1/3", "2/3", 0.7496]], "relaxed_in": "r²SCAN+rVV10", "starting_structure": "a calculated one, made by putting other elements into a structure from the Materials Project or the Crystallography Open Database and relaxing it with the learned potential PET-OMat"}, "values": {"static_permittivity": 12.5, "electronic_permittivity": 6.94, "ionic_permittivity": 5.59, "refractive_index": 2.63, "principal_refractive_indices": [2.618, 2.618, 2.669], "birefringence": 0.051, "reflectance_below_the_gap": 0.202, "electronic_polarisability_Å3_per_formula_unit": 30.5, "static_permittivity_tensor": [[12.2, 0, 0], [0, 12.2, 0], [0, 0, 13.3]], "electronic_permittivity_tensor": [[6.85, 0, 0], [0, 6.85, 0], [0, 0, 7.12]], "born_charges_e": [{"site": "Ba", "mean": 2.46, "tensor": [[2.51, 0, 0], [0, 2.51, 0], [0, 0, 2.35]]}, {"site": "Ca", "mean": 1.81, "tensor": [[1.78, 0, 0], [0, 1.78, 0], [0, 0, 1.87]]}, {"site": "Sb", "mean": -3.04, "tensor": [[-3.03, 0, 0], [0, -3.03, 0], [0, 0, -3.04]]}], "infrared_active_frequencies_cm-1": [77, 98, 169, 175], "permittivity_that_each_adds": [1.95, 1.45, 0.61, 1.59], "other_optical_frequencies_cm-1": [74, 106, 169, 189], "highest_polar_longitudinal_frequency_cm-1": 206}, "ground_state": {"method": "r²SCAN+rVV10", "program": "dft", "energy_above_hull_meV_per_atom": 0, "magnetic_order": "none"}, "notes_on_the_results": {"notes": ["Of the 5.59 that the ions add to the mean permittivity, 1.95 comes from the vibration at 77 cm⁻¹ (kinetic energy 70% Ba and 23% Sb), 1.59 from that at 175 cm⁻¹ (76% Ca and 24% Sb) and 1.45 from that at 98 cm⁻¹ (63% Ba and 37% Sb). The polar vibrations' mean frequency, weighted by what each adds and taken over inverse squares, is 101 cm⁻¹.", "The lowest optical vibration's kinetic energy is 86% Sb and 14% Ca, and the highest one's 86% Ca and 14% Sb.", "The structure's symmetry forbids piezoelectricity."]}, "run_times": {"this_property": ["r²SCAN+rVV10 finite-difference Γ-point phonons with their ground state (5 atoms, 108 k-points): 19 s on 16 vCPUs (AMD EPYC).", "r²SCAN DFPT permittivity and Born charges with their ground state (5 atoms, 108 k-points, further k-points of its own for the field's response): 22 s on 4 vCPUs (AMD EPYC).", "Together these used 6.5 vCPU-minutes."]}}